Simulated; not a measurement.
{"formula": "MgSnP2O7", "space_group": "P2_1/c", "property": "relaxed structure and formation energy", "method": {"name": "r²SCAN", "program": "dft", "known_error": "On oxides and halides in our tests, it missed measured formation enthalpies by 0.07 eV per atom and volumes by 1% on average. Its competing phases and elements may have used any of our builds. Put on one zero, their energies agreed within 0.13 meV per atom in nine of ten, but about one magnetic run in fifty ended in another state."}, "notes": ["The values with spin–orbit coupling rest on a further run, with no atom moved. All the others leave it out.", "The hull is built from a list of measured and predicted phases of these elements, in the same method. Most of those were relaxed by a learned potential and then loosely by DFT, which in a few left the potential's cell as it was.", "A label such as P1 counts that element's sites, in the structure's order.", "The relaxed crystal is itself among the listed phases, one from the Materials Project.", "The gap in r²SCAN is typically 20 to 30% too narrow, by our tests."], "caution": "Some of these results are doubtful; see the notes after them.", "values": {"formation_energy_eV_per_atom": -2.38, "energy_above_hull_meV_per_atom": 36, "cohesive_energy_eV_per_atom": 5.26, "band_gap_eV": 4.09, "gap_is_direct": false, "least_direct_gap_eV": 4.22, "density_g_per_cm3": 3.66, "volume_Å3_per_atom": 13.06, "magnetic_order": "none", "formation_energy_with_spin_orbit_eV_per_atom": -2.378, "band_gap_with_spin_orbit_eV": 4.06, "least_direct_gap_with_spin_orbit_eV": 4.18, "dimensions_of_bonding": 3, "is_polar": false, "nearest_neighbours_Å": {"P–O": 1.51, "Mg–O": 2.0, "Sn–O": 2.2}, "neighbours": {"Mg": "5 O at 2.00 to 2.18 Å [MgO₅ square pyramid]", "Sn": "5 O (3 at 2.20 to 2.24 and 2 at 2.85 to 2.89 Å) [distorted SnO₃ trigonal pyramid; 1 more O at 3.02 Å]", "P1 and P2": "4 O at 1.51 to 1.60 Å", "O1 and O2": "1 P at 1.51 Å, 1 Mg at 2.00 to 2.01 Å and 1 Sn at 2.85 to 2.89 Å", "O3 and O6": "1 P at 1.55 to 1.56 Å, 1 Mg at 2.06 to 2.18 Å and 1 Sn at 2.21 to 2.24 Å", "O4": "2 P at 1.60 Å (145° apart)", "O5": "1 P at 1.51 Å and 1 Mg at 2.01 Å", "O7": "1 P at 1.51 Å and 1 Sn at 2.20 Å (P–O–Sn 127°)"}, "shortest_distances_of_other_pairs_Å": {"Sn–P": 3.14, "Sn–Sn": 3.35, "Mg–Sn": 3.4}, "lowest_mixture_of_other_formulas": [{"formula": "Mg2P2O7", "space_group": "P2_1/c", "share_of_atoms": 0.5, "formation_energy_eV_per_atom": -2.772, "structure_is_from": "the Materials Project"}, {"formula": "Sn2P2O7", "space_group": "P-1", "share_of_atoms": 0.5, "formation_energy_eV_per_atom": -2.061, "structure_is_from": "the Materials Project"}], "energy_above_that_mixture_meV_per_atom": 36}, "structure": {"cell": {"a": 6.971, "b": 9.402, "c": 9.316, "beta": 109.73}, "sites": [["Mg", "4e", 0.1881, 0.0564, 0.2941], ["Sn", "4e", 0.303, 0.1134, 0.9483], ["P", "4e", 0.0159, 0.7055, 0.9608], ["P", "4e", 0.4044, 0.7355, 0.7275], ["O", "4e", 0.0163, 0.5945, 0.8444], ["O", "4e", 0.011, 0.1435, 0.0991], ["O", "4e", 0.1504, 0.181, 0.4642], ["O", "4e", 0.2252, 0.6847, 0.0983], ["O", "4e", 0.3603, 0.5778, 0.7207], ["O", "4e", 0.4025, 0.2291, 0.3121], ["O", "4e", 0.4206, 0.696, 0.3776]], "relaxed_in": "r²SCAN", "before_relaxation": {"source": "a calculated one from the Materials Project", "space_group": "P2_1/c", "cell": {"a": 7.195, "b": 9.241, "c": 9.337, "beta": 109.84}, "sites": [["Mg", "4e", 0.2, 0.056, 0.3058], ["Sn", "4e", 0.2711, 0.0871, 0.9228], ["P", "4e", 0.0145, 0.7112, 0.9549], ["P", "4e", 0.4051, 0.7489, 0.724], ["O", "4e", 0.0013, 0.597, 0.8321], ["O", "4e", 0.0155, 0.1342, 0.1072], ["O", "4e", 0.1322, 0.1847, 0.459], ["O", "4e", 0.2333, 0.6894, 0.0731], ["O", "4e", 0.3609, 0.5906, 0.7436], ["O", "4e", 0.4041, 0.2326, 0.3183], ["O", "4e", 0.4121, 0.6515, 0.3544]]}}, "notes_on_the_results": {"notes": ["DFT reaches this structure both by itself and after a learned potential has taken the relaxation's first steps. No distortion of lower symmetry was looked for, except any that an order of spins or orbitals brings, so the crystal may be unstable against one.", "The crystal's relaxation moved far from the starting structure.", "Through its 5 O, Mg shares an edge with 1 Sn, and corners with 2 Sn and 5 P. Through its 5 O, Sn shares edges with 1 Mg and 1 P, and corners with 2 Mg and 3 P. Through its 4 O, P1 shares an edge with 1 Sn, and corners with 3 Mg, 1 Sn and 1 P (P–O–P 145°). Through its 4 O, P2 shares corners with 2 Mg, 2 Sn and 1 P (P–O–P 145°).", "The formation energy is relative to hcp Mg, grey Sn, black P (measured enthalpies usually start from red P or else from white P, which lies higher) and O₂ molecules.", "Learned potentials relaxed some other structures of this formula and put them higher, and DFT didn't calculate them, so one may still be lower. The nearest is in space group P-1, and is estimated to lie about 15 meV per atom higher.", "No moments survive from a start with parallel spins.", "The band gap is indirect, from the zone-boundary point k = (0.5, 0.5, 0) to Γ. The least direct gap lies at a point near k = (0.17, 0, 0.17). Here k is in the reciprocal axes of the conventional cell."]}, "run_times": {"relaxation_and_ground_state": ["The learned potential PET-MAD, first guess at the structure, which DFT may not use (44 atoms): 25 s on 4 vCPUs (AMD EPYC).", "r²SCAN single point, 3 runs (44 atoms): from 15 s (20 k-points, spin-polarised) to 22 s (72 k-points) on 16 vCPUs (AMD EPYC), summing to 52 s.", "r²SCAN single point (44 atoms, 12 k-points): 23 s on 4 vCPUs (AMD EPYC).", "r²SCAN relaxation, 2 runs (44 atoms): 13 s (12 k-points, 7 steps) and 19 s (20 k-points, 6 steps) on 16 vCPUs (AMD EPYC).", "r²SCAN single point with band energies, 2 runs (44 atoms, 20 k-points): 26 s (bands at 46 k-points) and 32 s (bands at 75 k-points) on 16 vCPUs (AMD EPYC).", "r²SCAN+SOC single point with band energies (44 atoms, 12 k-points, bands at 14 k-points): 30 s on 16 vCPUs (AMD EPYC).", "Together these used 49 vCPU-minutes."]}}